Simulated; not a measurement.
{"formula": "K2PbGeBr6", "space_group": "R3", "property": "band gap", "method": {"name": "HSE06, without phonons or spin–orbit coupling, but for the values that name the coupling", "program": "dft", "known_error": "In our tests on 56 compounds of Tl, Pb or Bi, HSE06 without spin–orbit coupling missed the measured gap by 0.5 eV on average, and was usually too wide."}, "notes": ["The change that spin–orbit coupling makes to the gap is from HSE06 made self-consistent with it.", "If this is a halide perovskite, its gap with the coupling is far too narrow: in our tests by 0.5 eV with germanium, and in static cubic cells by 1.1 to 2.1 with tin and 1.5 with lead."], "values": {"band_gap_eV": 2.38, "gap_type": "direct", "valence_top_at": "Γ", "conduction_bottom_at": "Γ", "least_direct_gap_eV": 2.38, "band_gap_with_spin_orbit_eV": 1.64, "least_direct_gap_with_spin_orbit_eV": 1.64}, "structure": {"cell": {"a": 7.859, "c": 19.363}, "sites": [["K", "3a", 0, 0, 0], ["K", "3a", 0, 0, 0.4979], ["Pb", "3a", 0, 0, 0.2185], ["Ge", "3a", 0, 0, 0.7166], ["Br", "9b", 0.0035, 0.4055, 0.4594], ["Br", "9b", 0.0811, 0.7227, 0.2974]], "relaxed_in": "r²SCAN+rVV10", "starting_structure": "a calculated one from the Alexandria database"}, "ground_state": {"method": "r²SCAN+rVV10", "program": "dft", "energy_above_hull_meV_per_atom": 51, "band_gap_eV": 2.03, "band_gap_with_spin_orbit_eV": 1.33, "magnetic_order": "none"}, "run_times": {"this_property": ["HSE06 single point with band energies, 2 runs (10 atoms, bands at 1 k-point): 10 s (16 k-points) and 14 s (3×3×3 k-mesh) on 16 vCPUs (Intel Xeon).", "HSE06+SOC single point with band energies (10 atoms, 16 k-points, bands at 1 k-point): 58 s on 16 vCPUs (Intel Xeon).", "Together these used 22 vCPU-minutes."]}}